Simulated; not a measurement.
{"series": "Core levels after adsorption of ethyl compounds, EtX, on bare Cu₂O(111)", "what_changes": "the head group X", "about": "These values are gathered from the members' own records, and the series may have further members that aren't given here. A pair of members is compared in the methods that have both. The methods disagree on it if two put it in opposite orders, each by more than any stated margin, and it's otherwise too close to tell if one is within that margin. Signs are counted likewise. A percentage is null where the mean size is within the margin. Agreement between methods doesn't show that they're right.", "quantities": [{"quantity": "shift of the named atom's line from the free molecule's, in eV", "methods_and_checks": ["Plane-wave PAW DFT in VASP 6.6.1, as the difference of total energies with and without a core hole, corrected on a surface for the hole's periodic images. Each functional takes the same structure, which r²SCAN+rVV10 in our DFT code relaxed, mostly from a learned potential's proposal. Each element's binding energies are tied to one measured line, so the functionals' agreement on their size shows little, and it's their changes between members that test them. The runs have a frozen core, and on our test molecules r²SCAN's 2p shifts of Al, Si, P and S were on average 6 to 7% larger than all-electron PySCF's, by up to 0.6 eV, and some metals' were off by as large a share or more. A small shift whose initial- and final-state parts nearly cancel can be off by a larger one. A member with unlike atoms of an element gives the sort that its note names. Unless the quantity names an element, that atom can be of another element from one member to the next, as the one that binds comes first. Outside metals each face has its own zero, its vacuum level, so a change of binding energy between faces includes that of their potentials, and spectra wouldn't show it as it stands. Members can differ in their site and coverage, and their own records have the known errors."], "members": [{"member": "EtOH", "note": "1s of O in EtOH, bonded to H and C, and to Cu of the surface; counted from free EtOH's O bonded to H and C; its own record has a doubt; its sort is unchecked against measurements", "r²SCAN": -0.05, "HSE06": -0.04, "PBEsol": -0.09}, {"member": "EtSH", "note": "2p3/2 of S in EtSH, bonded to H and C, and to Cu of the surface; counted from free EtSH's S bonded to H and C; its own record has a doubt; its sort is unchecked against measurements. Its energy was slow to settle, probably as electrons drifted into a level that the hole pulls down, so every functional's value may include some or all of that transfer.", "HSE06": 0.34, "PBEsol": 0.14}]}, {"quantity": "C 1s binding energy from the clean face's vacuum level, in eV", "methods_and_checks": ["Plane-wave PAW DFT in VASP 6.6.1, as the difference of total energies with and without a core hole, corrected on a surface for the hole's periodic images. Each functional takes the same structure, which r²SCAN+rVV10 in our DFT code relaxed, mostly from a learned potential's proposal. Each element's binding energies are tied to one measured line, so the functionals' agreement on their size shows little, and it's their changes between members that test them. The runs have a frozen core, and on our test molecules r²SCAN's 2p shifts of Al, Si, P and S were on average 6 to 7% larger than all-electron PySCF's, by up to 0.6 eV, and some metals' were off by as large a share or more. A small shift whose initial- and final-state parts nearly cancel can be off by a larger one. A member with unlike atoms of an element gives the sort that its note names. Unless the quantity names an element, that atom can be of another element from one member to the next, as the one that binds comes first. Outside metals each face has its own zero, its vacuum level, so a change of binding energy between faces includes that of their potentials, and spectra wouldn't show it as it stands. Members can differ in their site and coverage, and their own records have the known errors."], "members": [{"member": "EtOH", "note": "1s of C in EtOH, bonded to 2 H, O and C; its own record has a doubt; its sort is unchecked against measurements. Its energy was slow to settle, probably as electrons drifted into a level that the hole pulls down, so every functional's value may include some or all of that transfer.", "HSE06": 292.25, "PBEsol": 292.06}, {"member": "EtSH", "note": "1s of C in EtSH, bonded to 2 H, C and S; its own record has a doubt; its sort is unchecked against measurements. Its energy was slow to settle, probably as electrons drifted into a level that the hole pulls down, so every functional's value may include some or all of that transfer.", "HSE06": 291.07, "PBEsol": 290.86}]}, {"quantity": "shift from the substrate's own line, of a surface atom that the species has changed, in eV", "methods_and_checks": ["Plane-wave PAW DFT in VASP 6.6.1, as the difference of total energies with and without a core hole, corrected on a surface for the hole's periodic images. Each functional takes the same structure, which r²SCAN+rVV10 in our DFT code relaxed, mostly from a learned potential's proposal. Each element's binding energies are tied to one measured line, so the functionals' agreement on their size shows little, and it's their changes between members that test them. The runs have a frozen core, and on our test molecules r²SCAN's 2p shifts of Al, Si, P and S were on average 6 to 7% larger than all-electron PySCF's, by up to 0.6 eV, and some metals' were off by as large a share or more. A small shift whose initial- and final-state parts nearly cancel can be off by a larger one. A member with unlike atoms of an element gives the sort that its note names. Unless the quantity names an element, that atom can be of another element from one member to the next, as the one that binds comes first. Outside metals each face has its own zero, its vacuum level, so a change of binding energy between faces includes that of their potentials, and spectra wouldn't show it as it stands. Members can differ in their site and coverage, and their own records have the known errors."], "members": [{"member": "EtOH", "note": "2p3/2 of surface Cu bonded to O, and to O of the species; its own record has a doubt; its sort is unchecked against measurements", "r²SCAN": 0.3, "HSE06": 0.31, "PBEsol": 0.28}, {"member": "EtSH", "note": "2p3/2 of surface Cu bonded to O, and to S of the species; its sort is unchecked against measurements", "r²SCAN": 0.82, "HSE06": 0.82, "PBEsol": 0.79}], "agreement": {"margin": 0.1, "all methods": {"on_each_member's_sign": {"agree": 2, "disagree": 0}, "on_each_pair's_order": {"agree": 1, "disagree": 0}}, "HSE06 against r²SCAN": {"on_each_member's_sign": {"agree": 2, "disagree": 0}, "on_each_pair's_order": {"agree": 1, "disagree": 0}, "mean_difference": 0.005, "mean_absolute_difference_as_percent_of_the_mean_size": 0.9, "mean_absolute_difference_in_changes_between_members_as_percent_of_their_mean_size": 1.9}, "PBEsol against r²SCAN": {"on_each_member's_sign": {"agree": 2, "disagree": 0}, "on_each_pair's_order": {"agree": 1, "disagree": 0}, "mean_difference": -0.025, "mean_absolute_difference_as_percent_of_the_mean_size": 4.5, "mean_absolute_difference_in_changes_between_members_as_percent_of_their_mean_size": 1.9}}}]}